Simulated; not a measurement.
{"formula": "CsAuF6", "space_group": "R-3", "property": "elastic stiffness", "method": {"name": "r²SCAN, from the stresses under strains of about 1% with the atoms relaxed, at 0 K", "program": "dft", "known_error": "In our tests of r²SCAN on semiconductors and insulators without moments, the bulk modulus was typically 6% from the measured one (167 crystals), and the shear modulus 4%, mostly too high (57)."}, "notes": ["The constants are the independent ones, in Voigt's notation, with x along a and y in the plane of a and b.", "The first three moduli are a polycrystal's, as Hill's means of Reuss's and Voigt's bounds, and they give the sound speeds and the Debye temperature. The hydrostatic bulk modulus is a single crystal's, in the limit of zero pressure. The minimum conductivity is Cahill's estimate of what vibrations alone would carry in the same solid fully disordered, at high temperature, and isn't the crystal's.", "An elastically stable crystal can still have unstable vibrations.", "The values leave out spin–orbit coupling.", "The remaining notes are on the crystal's structure and ground state.", "In our tests on compounds of Rh, Ir, Pd, Pt or Au with oxygen or a halogen, the gap in r²SCAN was typically 30 to 50% narrower than HSE06's, which may itself be too wide.", "With spin–orbit coupling a gap in r²SCAN is usually too narrow, so it needn't be nearer the real one than the gap without."], "caution": "Some of these results are doubtful; see the notes after them.", "values": {"bulk_modulus_GPa": 15.1, "shear_modulus_GPa": 6.1, "young_modulus_GPa": 16.2, "poisson_ratio": 0.32, "elastically_stable": true, "elastic_constants_GPa": {"C11": 29.9, "C12": 10.1, "C13": 5.2, "C33": 35.4, "C44": 2.3, "C14": 0.2, "C15": -0.6}, "density_g_per_cm3": 5.18, "hydrostatic_bulk_modulus_GPa": 15.1, "bulk_modulus_bounds_GPa": [15.1, 15.1], "shear_modulus_bounds_GPa": [4.4, 7.9], "universal_anisotropy_index": 4.0, "bulk_over_shear_modulus": 2.46, "young_moduli_along_x_y_z_GPa": [25.8, 25.8, 34.0], "linear_compressibilities_along_x_y_z_per_TPa": [22.2, 22.2, 21.7], "longitudinal_sound_speed_km_per_s": 2.12, "transverse_sound_speed_km_per_s": 1.09, "mean_sound_speed_km_per_s": 1.22, "debye_temperature_K": 139, "minimum_lattice_thermal_conductivity_W_per_m_K": 0.35}, "structure": {"cell": {"a": 7.864, "c": 7.968}, "sites": [["Cs", "3a", 0, 0, 0], ["Au", "3b", 0, 0, 0.5], ["F", "18f", 0.0496, 0.2165, 0.6411]], "relaxed_in": "r²SCAN", "starting_structure": "a calculated one from the Materials Cloud three-dimensional crystals database, as copied in the data set Massive Atomic Diversity"}, "ground_state": {"method": "r²SCAN", "program": "dft", "energy_above_hull_meV_per_atom": 0, "magnetic_order": "none"}, "notes_on_the_results": {"notes": ["The crystal is so anisotropic that its polycrystal's shear modulus, and what follows from that, is only a rough guide."]}, "run_times": {"this_property": ["r²SCAN relaxation in a fixed cell for the elastic constants, 4 runs (8 atoms, 162 k-points): from 10 s (3 steps) to 15 s (4 steps) on 16 vCPUs (AMD EPYC), summing to 52 s.", "r²SCAN relaxation in a fixed cell for the elastic constants (8 atoms, 162 k-points, 1 step): 8 s on 4 vCPUs (AMD EPYC).", "Together these used 14 vCPU-minutes."]}}